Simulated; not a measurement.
{"series": "Core levels of the products of the adsorption of HfCp(NMe2)3 on hydroxylated crystalline oxides", "what_changes": "the oxide", "about": "These values are gathered from the members' own records, and the series may have further members that aren't given here. A pair of members is compared in the methods that have both. The methods disagree on it if two put it in opposite orders, each by more than any stated margin, and it's otherwise too close to tell if one is within that margin. Signs are counted likewise. A percentage is null where the mean size is within the margin. Agreement between methods doesn't show that they're right.", "quantities": [{"quantity": "Hf 4f7/2 binding energy from the clean face's vacuum level, in eV", "methods_and_checks": ["Plane-wave PAW DFT in VASP 6.6.1, as the difference of total energies with and without a core hole, corrected on a surface for the hole's periodic images. Each functional takes the same structure, which r²SCAN+rVV10 in our DFT code relaxed, mostly from a learned potential's proposal. Each element's binding energies are tied to one measured line, so the functionals' agreement on their size shows little, and it's their changes between members that test them. The runs have a frozen core, and on our test molecules r²SCAN's 2p shifts of Al, Si, P and S were on average 6 to 7% larger than all-electron PySCF's, by up to 0.6 eV, and some metals' were off by as large a share or more. A small shift whose initial- and final-state parts nearly cancel can be off by a larger one. A member with unlike atoms of an element gives the sort that its note names. Unless the quantity names an element, that atom can be of another element from one member to the next, as the one that binds comes first. Outside metals each face has its own zero, its vacuum level, so a change of binding energy between faces includes that of their potentials, and spectra wouldn't show it as it stands. Members can differ in their site and coverage, and their own records have the known errors."], "members": [{"member": "hydroxylated anatase TiO₂(001), with 4.7 terminal OH per nm²", "note": "4f7/2 of Hf in C11H24HfN3, bonded to 3 N and 5 C, and to O of the surface; its sort is unchecked against measurements", "r²SCAN": 20.88, "HSE06": 20.84, "PBEsol": 20.57}, {"member": "hydroxylated β-Ga₂O₃(010), with 5.8 terminal OH and 5.8 bridging OH per nm²", "note": "4f7/2 of Hf in C11H25HfN3, bonded to 3 N and 5 C, and to O of the surface; its sort is unchecked against measurements", "r²SCAN": 21.17, "HSE06": 21.15, "PBEsol": 20.81}, {"member": "hydroxylated monoclinic ZrO₂(-111), with 4.5 bridging OH per nm²", "note": "4f7/2 of Hf in C11H24HfN3, bonded to 3 N and 5 C, and to O of the surface; its sort is unchecked against measurements", "r²SCAN": 20.53, "HSE06": 20.48, "PBEsol": 20.19}], "agreement": {"margin": 0.1, "all methods": {"on_each_member's_sign": {"agree": 3, "disagree": 0}, "on_each_pair's_order": {"agree": 3, "disagree": 0}}, "HSE06 against r²SCAN": {"on_each_member's_sign": {"agree": 3, "disagree": 0}, "on_each_pair's_order": {"agree": 3, "disagree": 0}, "mean_difference": -0.0367, "mean_absolute_difference_as_percent_of_the_mean_size": 0.2, "mean_absolute_difference_in_changes_between_members_as_percent_of_their_mean_size": 4.7}, "PBEsol against r²SCAN": {"on_each_member's_sign": {"agree": 3, "disagree": 0}, "on_each_pair's_order": {"agree": 3, "disagree": 0}, "mean_difference": -0.337, "mean_absolute_difference_as_percent_of_the_mean_size": 1.6, "mean_absolute_difference_in_changes_between_members_as_percent_of_their_mean_size": 7.8}}}, {"quantity": "shift from free HfCp(NMe2)3's Hf bonded to 3 N and 5 C, in eV", "methods_and_checks": ["Plane-wave PAW DFT in VASP 6.6.1, as the difference of total energies with and without a core hole, corrected on a surface for the hole's periodic images. Each functional takes the same structure, which r²SCAN+rVV10 in our DFT code relaxed, mostly from a learned potential's proposal. Each element's binding energies are tied to one measured line, so the functionals' agreement on their size shows little, and it's their changes between members that test them. The runs have a frozen core, and on our test molecules r²SCAN's 2p shifts of Al, Si, P and S were on average 6 to 7% larger than all-electron PySCF's, by up to 0.6 eV, and some metals' were off by as large a share or more. A small shift whose initial- and final-state parts nearly cancel can be off by a larger one. A member with unlike atoms of an element gives the sort that its note names. Unless the quantity names an element, that atom can be of another element from one member to the next, as the one that binds comes first. Outside metals each face has its own zero, its vacuum level, so a change of binding energy between faces includes that of their potentials, and spectra wouldn't show it as it stands. Members can differ in their site and coverage, and their own records have the known errors."], "members": [{"member": "hydroxylated anatase TiO₂(001), with 4.7 terminal OH per nm²", "note": "4f7/2 of Hf in C11H24HfN3, bonded to 3 N and 5 C, and to O of the surface; counted from free HfCp(NMe2)3's Hf bonded to 3 N and 5 C; its sort is unchecked against measurements", "r²SCAN": 0.44, "HSE06": 0.46, "PBEsol": 0.4}, {"member": "hydroxylated β-Ga₂O₃(010), with 5.8 terminal OH and 5.8 bridging OH per nm²", "note": "4f7/2 of Hf in C11H25HfN3, bonded to 3 N and 5 C, and to O of the surface; counted from free HfCp(NMe2)3's Hf bonded to 3 N and 5 C; its sort is unchecked against measurements", "r²SCAN": 0.73, "HSE06": 0.77, "PBEsol": 0.64}, {"member": "hydroxylated monoclinic ZrO₂(-111), with 4.5 bridging OH per nm²", "note": "4f7/2 of Hf in C11H24HfN3, bonded to 3 N and 5 C, and to O of the surface; counted from free HfCp(NMe2)3's Hf bonded to 3 N and 5 C; its sort is unchecked against measurements", "r²SCAN": 0.08, "HSE06": 0.09, "PBEsol": 0.02}], "agreement": {"margin": 0.1, "all methods": {"on_each_member's_sign": {"agree": 2, "disagree": 0, "too_close_to_tell": 1}, "on_each_pair's_order": {"agree": 3, "disagree": 0}}, "HSE06 against r²SCAN": {"on_each_member's_sign": {"agree": 2, "disagree": 0, "too_close_to_tell": 1}, "on_each_pair's_order": {"agree": 3, "disagree": 0}, "mean_difference": 0.0233, "mean_absolute_difference_as_percent_of_the_mean_size": 5.6, "mean_absolute_difference_in_changes_between_members_as_percent_of_their_mean_size": 4.6}, "PBEsol against r²SCAN": {"on_each_member's_sign": {"agree": 2, "disagree": 0, "too_close_to_tell": 1}, "on_each_pair's_order": {"agree": 3, "disagree": 0}, "mean_difference": -0.0633, "mean_absolute_difference_as_percent_of_the_mean_size": 15.2, "mean_absolute_difference_in_changes_between_members_as_percent_of_their_mean_size": 7.7}}}, {"quantity": "N 1s binding energy from the clean face's vacuum level, in eV", "methods_and_checks": ["Plane-wave PAW DFT in VASP 6.6.1, as the difference of total energies with and without a core hole, corrected on a surface for the hole's periodic images. Each functional takes the same structure, which r²SCAN+rVV10 in our DFT code relaxed, mostly from a learned potential's proposal. Each element's binding energies are tied to one measured line, so the functionals' agreement on their size shows little, and it's their changes between members that test them. The runs have a frozen core, and on our test molecules r²SCAN's 2p shifts of Al, Si, P and S were on average 6 to 7% larger than all-electron PySCF's, by up to 0.6 eV, and some metals' were off by as large a share or more. A small shift whose initial- and final-state parts nearly cancel can be off by a larger one. A member with unlike atoms of an element gives the sort that its note names. Unless the quantity names an element, that atom can be of another element from one member to the next, as the one that binds comes first. Outside metals each face has its own zero, its vacuum level, so a change of binding energy between faces includes that of their potentials, and spectra wouldn't show it as it stands. Members can differ in their site and coverage, and their own records have the known errors."], "members": [{"member": "hydroxylated anatase TiO₂(001), with 4.7 terminal OH per nm²", "note": "1s of N in C11H24HfN3, bonded to H, 2 C and Hf; its sort is unchecked against measurements", "r²SCAN": 405.05, "HSE06": 405.14, "PBEsol": 405.1}, {"member": "hydroxylated β-Ga₂O₃(010), with 5.8 terminal OH and 5.8 bridging OH per nm²", "note": "1s of N in C11H25HfN3, bonded to H, 2 C and Hf; the mean of 1 at 404.93 and 1 at 405.64 in r²SCAN; its sort is unchecked against measurements", "r²SCAN": 405.29, "HSE06": 405.39, "PBEsol": 405.28}, {"member": "hydroxylated monoclinic ZrO₂(-111), with 4.5 bridging OH per nm²", "note": "1s of N in C11H24HfN3, bonded to 2 C and Hf; the mean of 1 at 402.02 and 1 at 402.43 in r²SCAN; its sort is unchecked against measurements", "r²SCAN": 402.23, "HSE06": 402.25, "PBEsol": 402.4}], "agreement": {"margin": 0.1, "all methods": {"on_each_member's_sign": {"agree": 3, "disagree": 0}, "on_each_pair's_order": {"agree": 3, "disagree": 0}}, "HSE06 against r²SCAN": {"on_each_member's_sign": {"agree": 3, "disagree": 0}, "on_each_pair's_order": {"agree": 3, "disagree": 0}, "mean_difference": 0.07, "mean_absolute_difference_as_percent_of_the_mean_size": 0.0, "mean_absolute_difference_in_changes_between_members_as_percent_of_their_mean_size": 2.6}, "PBEsol against r²SCAN": {"on_each_member's_sign": {"agree": 3, "disagree": 0}, "on_each_pair's_order": {"agree": 3, "disagree": 0}, "mean_difference": 0.07, "mean_absolute_difference_as_percent_of_the_mean_size": 0.0, "mean_absolute_difference_in_changes_between_members_as_percent_of_their_mean_size": 5.9}}}, {"quantity": "shift from free HfCp(NMe2)3's N bonded to 2 C and Hf, in eV", "methods_and_checks": ["Plane-wave PAW DFT in VASP 6.6.1, as the difference of total energies with and without a core hole, corrected on a surface for the hole's periodic images. Each functional takes the same structure, which r²SCAN+rVV10 in our DFT code relaxed, mostly from a learned potential's proposal. Each element's binding energies are tied to one measured line, so the functionals' agreement on their size shows little, and it's their changes between members that test them. The runs have a frozen core, and on our test molecules r²SCAN's 2p shifts of Al, Si, P and S were on average 6 to 7% larger than all-electron PySCF's, by up to 0.6 eV, and some metals' were off by as large a share or more. A small shift whose initial- and final-state parts nearly cancel can be off by a larger one. A member with unlike atoms of an element gives the sort that its note names. Unless the quantity names an element, that atom can be of another element from one member to the next, as the one that binds comes first. Outside metals each face has its own zero, its vacuum level, so a change of binding energy between faces includes that of their potentials, and spectra wouldn't show it as it stands. Members can differ in their site and coverage, and their own records have the known errors."], "members": [{"member": "hydroxylated anatase TiO₂(001), with 4.7 terminal OH per nm²", "note": "1s of N in C11H24HfN3, bonded to H, 2 C and Hf; counted from free HfCp(NMe2)3's N bonded to 2 C and Hf (the mean of 3 such atoms, at 402.88 eV in r²SCAN, which lie from 402.71 to 402.98); its sort is unchecked against measurements", "r²SCAN": 2.17, "HSE06": 2.27, "PBEsol": 2.02}, {"member": "hydroxylated β-Ga₂O₃(010), with 5.8 terminal OH and 5.8 bridging OH per nm²", "note": "1s of N in C11H25HfN3, bonded to H, 2 C and Hf; the mean of 1 at 2.05 and 1 at 2.77 in r²SCAN; counted from free HfCp(NMe2)3's N bonded to 2 C and Hf (the mean of 3 such atoms, at 402.88 eV in r²SCAN, which lie from 402.71 to 402.98); its sort is unchecked against measurements", "r²SCAN": 2.41, "HSE06": 2.52, "PBEsol": 2.2}, {"member": "hydroxylated monoclinic ZrO₂(-111), with 4.5 bridging OH per nm²", "note": "1s of N in C11H24HfN3, bonded to 2 C and Hf; the mean of 1 at -0.85 and 1 at -0.44 in r²SCAN; counted from free HfCp(NMe2)3's N bonded to 2 C and Hf (the mean of 3 such atoms, at 402.88 eV in r²SCAN, which lie from 402.71 to 402.98); its sort is unchecked against measurements", "r²SCAN": -0.65, "HSE06": -0.62, "PBEsol": -0.68}], "agreement": {"margin": 0.1, "all methods": {"on_each_member's_sign": {"agree": 3, "disagree": 0}, "on_each_pair's_order": {"agree": 3, "disagree": 0}}, "HSE06 against r²SCAN": {"on_each_member's_sign": {"agree": 3, "disagree": 0}, "on_each_pair's_order": {"agree": 3, "disagree": 0}, "mean_difference": 0.08, "mean_absolute_difference_as_percent_of_the_mean_size": 4.6, "mean_absolute_difference_in_changes_between_members_as_percent_of_their_mean_size": 2.6}, "PBEsol against r²SCAN": {"on_each_member's_sign": {"agree": 3, "disagree": 0}, "on_each_pair's_order": {"agree": 3, "disagree": 0}, "mean_difference": -0.13, "mean_absolute_difference_as_percent_of_the_mean_size": 7.5, "mean_absolute_difference_in_changes_between_members_as_percent_of_their_mean_size": 5.9}}}, {"quantity": "C 1s binding energy from the clean face's vacuum level, in eV", "methods_and_checks": ["Plane-wave PAW DFT in VASP 6.6.1, as the difference of total energies with and without a core hole, corrected on a surface for the hole's periodic images. Each functional takes the same structure, which r²SCAN+rVV10 in our DFT code relaxed, mostly from a learned potential's proposal. Each element's binding energies are tied to one measured line, so the functionals' agreement on their size shows little, and it's their changes between members that test them. The runs have a frozen core, and on our test molecules r²SCAN's 2p shifts of Al, Si, P and S were on average 6 to 7% larger than all-electron PySCF's, by up to 0.6 eV, and some metals' were off by as large a share or more. A small shift whose initial- and final-state parts nearly cancel can be off by a larger one. A member with unlike atoms of an element gives the sort that its note names. Unless the quantity names an element, that atom can be of another element from one member to the next, as the one that binds comes first. Outside metals each face has its own zero, its vacuum level, so a change of binding energy between faces includes that of their potentials, and spectra wouldn't show it as it stands. Members can differ in their site and coverage, and their own records have the known errors."], "members": [{"member": "hydroxylated anatase TiO₂(001), with 4.7 terminal OH per nm²", "note": "1s of C in C11H24HfN3, bonded to H, 2 C and Hf; its sort is unchecked against measurements", "r²SCAN": 289.77, "HSE06": 289.88, "PBEsol": 289.82}, {"member": "hydroxylated β-Ga₂O₃(010), with 5.8 terminal OH and 5.8 bridging OH per nm²", "note": "1s of C in C11H25HfN3, bonded to 3 H and N; the mean of 5 at 290.95 and 1 at 291.72 in r²SCAN; its sort is unchecked against measurements", "r²SCAN": 291.08, "HSE06": 291.13, "PBEsol": 291.0}, {"member": "hydroxylated monoclinic ZrO₂(-111), with 4.5 bridging OH per nm²", "note": "1s of C in C11H24HfN3, bonded to 3 H and N; its sort is unchecked against measurements", "r²SCAN": 290.05, "HSE06": 290.06, "PBEsol": 290.0}]}, {"quantity": "shift from free HfCp(NMe2)3's C bonded to H, 2 C and Hf, in eV", "methods_and_checks": ["Plane-wave PAW DFT in VASP 6.6.1, as the difference of total energies with and without a core hole, corrected on a surface for the hole's periodic images. Each functional takes the same structure, which r²SCAN+rVV10 in our DFT code relaxed, mostly from a learned potential's proposal. Each element's binding energies are tied to one measured line, so the functionals' agreement on their size shows little, and it's their changes between members that test them. The runs have a frozen core, and on our test molecules r²SCAN's 2p shifts of Al, Si, P and S were on average 6 to 7% larger than all-electron PySCF's, by up to 0.6 eV, and some metals' were off by as large a share or more. A small shift whose initial- and final-state parts nearly cancel can be off by a larger one. A member with unlike atoms of an element gives the sort that its note names. Unless the quantity names an element, that atom can be of another element from one member to the next, as the one that binds comes first. Outside metals each face has its own zero, its vacuum level, so a change of binding energy between faces includes that of their potentials, and spectra wouldn't show it as it stands. Members can differ in their site and coverage, and their own records have the known errors."], "members": [{"member": "hydroxylated anatase TiO₂(001), with 4.7 terminal OH per nm²", "note": "1s of C in C11H24HfN3, bonded to H, 2 C and Hf; counted from free HfCp(NMe2)3's C bonded to H, 2 C and Hf; its sort is unchecked against measurements", "r²SCAN": -0.16, "HSE06": -0.15, "PBEsol": -0.17}, {"member": "hydroxylated β-Ga₂O₃(010), with 5.8 terminal OH and 5.8 bridging OH per nm²", "note": "1s of C in C11H25HfN3, bonded to H, 2 C and Hf; counted from free HfCp(NMe2)3's C bonded to H, 2 C and Hf; its sort is unchecked against measurements", "r²SCAN": 0.05, "HSE06": 0.07, "PBEsol": -0.01}, {"member": "hydroxylated monoclinic ZrO₂(-111), with 4.5 bridging OH per nm²", "note": "1s of C in C11H24HfN3, bonded to H, 2 C and Hf; counted from free HfCp(NMe2)3's C bonded to H, 2 C and Hf; its sort is unchecked against measurements", "r²SCAN": -0.17, "HSE06": -0.16, "PBEsol": -0.21}], "agreement": {"margin": 0.1, "all methods": {"on_each_member's_sign": {"agree": 2, "disagree": 0, "too_close_to_tell": 1}, "on_each_pair's_order": {"agree": 2, "disagree": 0, "too_close_to_tell": 1}}, "HSE06 against r²SCAN": {"on_each_member's_sign": {"agree": 2, "disagree": 0, "too_close_to_tell": 1}, "on_each_pair's_order": {"agree": 2, "disagree": 0, "too_close_to_tell": 1}, "mean_difference": 0.0133, "mean_absolute_difference_as_percent_of_the_mean_size": 10.5, "mean_absolute_difference_in_changes_between_members_as_percent_of_their_mean_size": 4.5}, "PBEsol against r²SCAN": {"on_each_member's_sign": {"agree": 2, "disagree": 0, "too_close_to_tell": 1}, "on_each_pair's_order": {"agree": 2, "disagree": 0, "too_close_to_tell": 1}, "mean_difference": -0.0367, "mean_absolute_difference_as_percent_of_the_mean_size": 28.9, "mean_absolute_difference_in_changes_between_members_as_percent_of_their_mean_size": 22.7}}}, {"quantity": "shift from free HfCp(NMe2)3's C bonded to 3 H and N, in eV", "methods_and_checks": ["Plane-wave PAW DFT in VASP 6.6.1, as the difference of total energies with and without a core hole, corrected on a surface for the hole's periodic images. Each functional takes the same structure, which r²SCAN+rVV10 in our DFT code relaxed, mostly from a learned potential's proposal. Each element's binding energies are tied to one measured line, so the functionals' agreement on their size shows little, and it's their changes between members that test them. The runs have a frozen core, and on our test molecules r²SCAN's 2p shifts of Al, Si, P and S were on average 6 to 7% larger than all-electron PySCF's, by up to 0.6 eV, and some metals' were off by as large a share or more. A small shift whose initial- and final-state parts nearly cancel can be off by a larger one. A member with unlike atoms of an element gives the sort that its note names. Unless the quantity names an element, that atom can be of another element from one member to the next, as the one that binds comes first. Outside metals each face has its own zero, its vacuum level, so a change of binding energy between faces includes that of their potentials, and spectra wouldn't show it as it stands. Members can differ in their site and coverage, and their own records have the known errors."], "members": [{"member": "hydroxylated anatase TiO₂(001), with 4.7 terminal OH per nm²", "note": "1s of C in C11H24HfN3, bonded to 3 H and N; counted from free HfCp(NMe2)3's C bonded to 3 H and N; its sort is unchecked against measurements", "r²SCAN": -0.17, "HSE06": -0.15, "PBEsol": -0.16}, {"member": "hydroxylated β-Ga₂O₃(010), with 5.8 terminal OH and 5.8 bridging OH per nm²", "note": "1s of C in C11H25HfN3, bonded to 3 H and N; the mean of 5 at 0.20 and 1 at 0.97 in r²SCAN; counted from free HfCp(NMe2)3's C bonded to 3 H and N; its sort is unchecked against measurements", "r²SCAN": 0.33, "HSE06": 0.37, "PBEsol": 0.27}, {"member": "hydroxylated monoclinic ZrO₂(-111), with 4.5 bridging OH per nm²", "note": "1s of C in C11H24HfN3, bonded to 3 H and N; counted from free HfCp(NMe2)3's C bonded to 3 H and N; its sort is unchecked against measurements", "r²SCAN": -0.7, "HSE06": -0.7, "PBEsol": -0.73}], "agreement": {"margin": 0.1, "all methods": {"on_each_member's_sign": {"agree": 3, "disagree": 0}, "on_each_pair's_order": {"agree": 3, "disagree": 0}}, "HSE06 against r²SCAN": {"on_each_member's_sign": {"agree": 3, "disagree": 0}, "on_each_pair's_order": {"agree": 3, "disagree": 0}, "mean_difference": 0.02, "mean_absolute_difference_as_percent_of_the_mean_size": 5.0, "mean_absolute_difference_in_changes_between_members_as_percent_of_their_mean_size": 3.9}, "PBEsol against r²SCAN": {"on_each_member's_sign": {"agree": 3, "disagree": 0}, "on_each_pair's_order": {"agree": 3, "disagree": 0}, "mean_difference": -0.0267, "mean_absolute_difference_as_percent_of_the_mean_size": 8.3, "mean_absolute_difference_in_changes_between_members_as_percent_of_their_mean_size": 6.8}}}, {"quantity": "shift from the substrate's own line, of a surface atom that the species has changed, in eV", "methods_and_checks": ["Plane-wave PAW DFT in VASP 6.6.1, as the difference of total energies with and without a core hole, corrected on a surface for the hole's periodic images. Each functional takes the same structure, which r²SCAN+rVV10 in our DFT code relaxed, mostly from a learned potential's proposal. Each element's binding energies are tied to one measured line, so the functionals' agreement on their size shows little, and it's their changes between members that test them. The runs have a frozen core, and on our test molecules r²SCAN's 2p shifts of Al, Si, P and S were on average 6 to 7% larger than all-electron PySCF's, by up to 0.6 eV, and some metals' were off by as large a share or more. A small shift whose initial- and final-state parts nearly cancel can be off by a larger one. A member with unlike atoms of an element gives the sort that its note names. Unless the quantity names an element, that atom can be of another element from one member to the next, as the one that binds comes first. Outside metals each face has its own zero, its vacuum level, so a change of binding energy between faces includes that of their potentials, and spectra wouldn't show it as it stands. Members can differ in their site and coverage, and their own records have the known errors."], "members": [{"member": "hydroxylated anatase TiO₂(001), with 4.7 terminal OH per nm²", "note": "1s of surface O bonded to Ti, and to Hf of the species; its sort is unchecked against measurements", "r²SCAN": -0.46, "HSE06": -0.54, "PBEsol": -0.37}, {"member": "hydroxylated β-Ga₂O₃(010), with 5.8 terminal OH and 5.8 bridging OH per nm²", "note": "1s of surface O bonded to Ga, and to Hf of the species; its sort is unchecked against measurements", "r²SCAN": -0.67, "HSE06": -0.72, "PBEsol": -0.61}, {"member": "hydroxylated monoclinic ZrO₂(-111), with 4.5 bridging OH per nm²", "note": "1s of surface O bonded to H and Zr, and to Hf of the species; its sort is unchecked against measurements", "r²SCAN": 1.48, "HSE06": 1.48, "PBEsol": 1.32}], "agreement": {"margin": 0.1, "all methods": {"on_each_member's_sign": {"agree": 3, "disagree": 0}, "on_each_pair's_order": {"agree": 3, "disagree": 0}}, "HSE06 against r²SCAN": {"on_each_member's_sign": {"agree": 3, "disagree": 0}, "on_each_pair's_order": {"agree": 3, "disagree": 0}, "mean_difference": -0.0433, "mean_absolute_difference_as_percent_of_the_mean_size": 5.0, "mean_absolute_difference_in_changes_between_members_as_percent_of_their_mean_size": 3.7}, "PBEsol against r²SCAN": {"on_each_member's_sign": {"agree": 3, "disagree": 0}, "on_each_pair's_order": {"agree": 3, "disagree": 0}, "mean_difference": -0.00333, "mean_absolute_difference_as_percent_of_the_mean_size": 11.9, "mean_absolute_difference_in_changes_between_members_as_percent_of_their_mean_size": 11.6}}}]}